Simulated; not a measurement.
{"formula": "Bi2MgZrO6", "space_group": "R3", "property": "lattice thermal conductivity", "of": {"temperature_K": 300}, "method": {"name": "the phonons' Boltzmann equation with three-phonon, four-phonon and isotope scattering, and wave-like tunnelling between branches, on forces from r²SCAN", "program": "The DFT code, phono3py 4.13 and FourPhonon 1.3, with our own scripts for the force constants", "known_error": "In our test of r²SCAN near 300 K on 7 crystals with such strongly damped phonons, it was typically a factor of 1.4 from the measured value, and mostly too low."}, "notes": ["The crystal is taken as perfectly ordered, and any mixing of its elements on one kind of site, as in a solid solution, would usually lower the conductivity, and greatly if their masses differ widely.", "The conductivity is a mean over directions, for the perfect lattice as it is at 0 K, whether or not that survives to this temperature.", "The force constants were fitted to the forces in 142 randomly displaced supercells, with Born charges found by perturbation theory with r²SCAN.", "The strongest bonds set the cubic forces' share, which says little of a loosely held atom.", "The carriers' medians are weighted by the heat that each mode carries, and that of the free path needn't be the product of the other two. These medians follow whichever modes still carry the heat, so more scattering can raise them.", "Branches are counted from the lowest at each wavevector.", "The phonons' mesh has 729 wavevectors, and a listed mode's share of the heat is that of all its equivalent wavevectors together. The modes nearest Γ also stand for the longer waves that the mesh misses, so their shares, and those of the lowest frequencies, depend on the mesh. The four-phonon rates are sampled at random, so the lifetime and share of a mode that is scattered mostly that way can be far off.", "Tunnelling between branches is in the conductivity, and is left out of the shares of the heat and of the medians.", "An element's sites are numbered in the order in which the structure lists them.", "Wavevectors q are in the reciprocal axes of the conventional cell.", "The vibrations are calculated without spin–orbit coupling, which can shift them with such heavy atoms.", "The remaining notes are on the crystal's structure and ground state.", "With spin–orbit coupling a gap in r²SCAN is usually too narrow, so it needn't be nearer the real one than the gap without."], "caution": "Some of these results are doubtful; see the notes after them.", "structure": {"cell": {"a": 5.743, "c": 14.382}, "sites": [["Bi", "3a", 0, 0, 0], ["Bi", "3a", 0, 0, 0.4965], ["Mg", "3a", 0, 0, 0.7131], ["Zr", "3a", 0, 0, 0.2148], ["O", "9b", 0.097, 0.3609, 0.7764], ["O", "9b", 0.1042, 0.7475, 0.277]], "relaxed_in": "r²SCAN", "starting_structure": "a calculated one from the Alexandria database"}, "values": {"conductivity_W_per_m_K": 2.5, "conductivity_by_axis_W_per_m_K": {"a": 2.5, "b": 2.5, "c": 2.5}, "isotopically_pure_conductivity_W_per_m_K": 2.5, "conductivity_in_100_nm_grains_W_per_m_K": 1.9, "conductivity_by_axis_within_one_100_nm_grain_W_per_m_K": {"a": 1.9, "b": 1.9, "c": 1.8}, "frequency_below_which_heat_is_carried_in_100_nm_grains_cm-1": {"50%": 49, "90%": 200}, "percent_of_heat_by_the_lowest_three_branches_in_100_nm_grains": 75, "lattice_thermal_diffusivity_mm2_per_s": 1.0, "isochoric_heat_capacity_MJ_per_m3_K": 2.48, "heat_carriers": {"median_free_path_nm": 35, "median_speed_km_per_s": 2.5, "median_lifetime_ps": 14, "percent_of_heat_capacity_that_carries_half_the_heat": 0.42}, "frequency_below_which_heat_is_carried_cm-1": {"50%": 40, "90%": 157}, "percent_of_heat_by_frequency_cm-1": {"0 to 25": 10, "25 to 50": 53, "50 to 75": 20, "75 to 100": 5, "100 to 125": 1, "125 to 150": 0, "150 to 175": 2, "175 to 200": 2, "200 to 225": 1, "225 to 250": 1, "over 250": 5}, "percent_of_heat_by_branch": {"1": 20, "2": 33, "3": 29, "4": 1, "5": 4, "6": 2, "7 to 30": 11}, "modes_that_carry_the_most_heat": [{"branch": 3, "at": "q = (1/9, 0, 0)", "equivalent_wavevectors": 6, "frequency_cm-1": 36, "speed_km_per_s": 4.6, "lifetime_ps": 17, "percent_of_heat": 8.1}, {"branch": 3, "at": "q = (0, 0, 1/3)", "equivalent_wavevectors": 2, "frequency_cm-1": 34, "speed_km_per_s": 4.1, "lifetime_ps": 43, "percent_of_heat": 6.3}, {"branch": 2, "at": "q = (1/9, 0, 1/3)", "equivalent_wavevectors": 6, "frequency_cm-1": 29, "speed_km_per_s": 2.6, "lifetime_ps": 41, "percent_of_heat": 5.5}, {"branch": 3, "at": "q = (1/9, 0, 1/3)", "equivalent_wavevectors": 6, "frequency_cm-1": 50, "speed_km_per_s": 4.2, "lifetime_ps": 14, "percent_of_heat": 5.0}, {"branch": 2, "at": "q = (1/9, 0, 0)", "equivalent_wavevectors": 6, "frequency_cm-1": 20, "speed_km_per_s": 2.5, "lifetime_ps": 35, "percent_of_heat": 4.8}, {"branch": 2, "at": "q = (0, 1/9, 1/3)", "equivalent_wavevectors": 6, "frequency_cm-1": 29, "speed_km_per_s": 2.5, "lifetime_ps": 35, "percent_of_heat": 4.5}, {"branch": 3, "at": "q = (0, 1/9, 1/3)", "equivalent_wavevectors": 6, "frequency_cm-1": 49, "speed_km_per_s": 4.0, "lifetime_ps": 12, "percent_of_heat": 4.0}, {"branch": 1, "at": "q = (0, 1/9, 1/3)", "equivalent_wavevectors": 6, "frequency_cm-1": 28, "speed_km_per_s": 2.5, "lifetime_ps": 29, "percent_of_heat": 3.6}], "heat_capacity_weighted_anharmonic_linewidth_percent_of_frequency": 5.3, "cubic_forces_at_classical_thermal_displacements_percent_of_harmonic": 15, "four_phonon_percent_of_heat_carrying_phonons_scattering": 17, "tunnelling_percent_of_conductivity": 20}, "ground_state": {"method": "r²SCAN", "program": "dft", "energy_above_hull_meV_per_atom": 48, "magnetic_order": "none"}, "notes_on_the_results": {"notes": ["The conductivity would be 17% higher without four-phonon scattering, and unchanged in the relaxation-time approximation.", "Our own correction for the longest sound waves, which phono3py's mesh samples poorly, gives 15% of the conductivity.", "The grains' walls are taken to scatter every phonon. The conductivity in grains includes 0.50 W/(m K) of tunnelling, which was calculated again with the walls' scattering added to the modes' widths. The values by axis within one grain include tunnelling.", "Tunnelling isn't calculated again for the mean values without four-phonon scattering and with one isotope of each element, but is held at 0.50 W/(m K).", "By the fitted force constants, the lowest optical mode at Γ is 76 cm⁻¹, moving the atoms mostly perpendicular to c, with 87% of its kinetic energy on Bi (48% on Bi1 and 40% on Bi2); and the lowest mode of the waves that double the cell, at q = (1/2, 0, 1/2), is 49 cm⁻¹, moving the atoms mostly perpendicular to c, with 71% of its kinetic energy on Bi (39% on Bi1 and 32% on Bi2), 16% on O and 12% on Zr. A mode can be low because its atoms are heavy, so these shares needn't show which atom is held most loosely.", "At 300 K its phonons are strongly damped. Heat then also shifts their frequencies, which is left out, and can change the value by a third or more.", "A separate calculation of its harmonic spectrum, by frozen waves, found no imaginary mode at its own wavevectors.", "The remaining notes are on the crystal's structure and ground state.", "Without spin–orbit coupling, a wide gap in r²SCAN of an oxide of Bi is typically within about 10% of the measured edge of absorption."]}, "run_times": {"this_property": ["Drawing of randomly displaced supercells: 1 s on 4 vCPUs (AMD EPYC).", "r²SCAN single point, 100 runs: from 11 s (30 atoms, 9 k-points) to 29 s (40 atoms, 12 k-points) on 4 vCPUs (AMD EPYC), summing to 33 min.", "r²SCAN single point, 46 runs (50 atoms): from 8 s (2×2×2 k-mesh) to 13 s (9 k-points) on 16 vCPUs (AMD EPYC), summing to 7.3 min.", "r²SCAN DFPT permittivity and Born charges with their ground state (10 atoms, 4×4×4 k-mesh, further k-points of its own for the field's response): 11 s on 16 vCPUs (AMD EPYC).", "phono3py and FourPhonon, phonon Boltzmann transport with three-phonon scattering and randomly sampled four-phonon processes, after a fit of force constants to given forces (10 atoms, 729 three-phonon q-points): 4.4 min on 16 vCPUs (AMD EPYC).", "Together these used 5.4 vCPU-hours."]}}